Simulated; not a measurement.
{"formula": "Ag2SiTe3", "space_group": "Cc", "property": "electronic permittivity and Born charges", "method": {"name": "HSE06 perturbation theory, with the ions held, on the structure from r²SCAN+rVV10", "program": "dft", "known_error": "In our tests of HSE06 on 19 crystals without moments, the electronic permittivity was typically 2% from the measured one, and at worst 35% too low."}, "notes": ["Those differ slightly, which adds to the error of any difference between the runs, and can by itself fail a check.", "The structure's stability wasn't tested in HSE06.", "The values leave out spin–orbit coupling.", "The remaining notes are on the crystal's structure and ground state.", "r²SCAN+rVV10 puts Cu's and Ag's filled d levels too high, so such a compound's gap is typically 0.6 to 1.1 eV too narrow, and can close.", "With spin–orbit coupling a gap in r²SCAN+rVV10 is usually too narrow, so it needn't be nearer the real one than the gap without."], "caution": "Some of these results are doubtful; see the notes after them.", "values": {"electronic_permittivity": null, "refractive_index": null, "principal_refractive_indices": null, "birefringence": null, "reflectance_below_the_gap": null, "electronic_polarisability_Å3_per_formula_unit": null, "electronic_permittivity_tensor": null, "born_charges_e": null}, "structure": {"cell": {"a": 7.431, "b": 13.48, "c": 7.399, "beta": 105.87}, "sites": [["Ag", "4a", 0, 0.0958, 0], ["Ag", "4a", 0.0325, 0.2654, 0.5385], ["Si", "4a", 0.0421, 0.42, 0.0421], ["Te", "4a", 0.3884, 0.4161, 0.1143], ["Te", "4a", 0.3988, 0.0695, 0.1777], ["Te", "4a", 0.4135, 0.2321, 0.6507]], "relaxed_in": "r²SCAN+rVV10", "starting_structure": "a guess, made by putting other elements into another crystal's structure, and relaxing or resizing it with learned potentials"}, "ground_state": {"method": "r²SCAN+rVV10", "program": "dft", "energy_above_hull_meV_per_atom": 21, "magnetic_order": "none"}, "notes_on_the_results": {"notes": ["The numbers that follow are only as calculated, and are too unsure to count as results. The response to a field didn't converge with the k-points of our usual mesh, and no finer one was run.", "Electronic permittivity ε∞, with the ions held: 8.64 along b, and from 8.07 to 8.81 in the plane of a and c, with a mean of 8.51. Well below the gap and above the vibrations, the mean gives a refractive index of 2.917, and the birefringence is 0.127.", "Born charges in e, as means over directions: Ag1 +1.09 (principal values +0.82, +1.21 and +1.25), Ag2 +1.12, Si +2.42 (principal values +2.12, +2.34 and +2.78), Te1 −1.53 (principal values −2.02, −1.36 and −1.21), Te2 −1.55 (principal values −2.45, −1.32 and −0.88), Te3 −1.55 (principal values −2.01, −1.43 and −1.22).", "Where the gap without exact exchange is narrow or closed, as it is here, HSE06's electronic permittivity can be far off.", "The remaining notes are on the crystal's structure and ground state.", "Another structure of this formula, one built by analogy with a form of Ag₂SiS₃, in space group P2_1/c, lies 6 meV per atom below the crystal."]}, "run_times": {"this_property": ["HSE06 single point (12 atoms, 3×3×3 k-mesh): 53 s on 16 vCPUs (AMD EPYC).", "HSE06 DFPT permittivity and Born charges with their ground state (12 atoms, 3×3×3 k-mesh): 15 min on 32 vCPUs (AMD EPYC).", "r²SCAN DFPT permittivity and Born charges with their ground state (12 atoms, 3×3×3 k-mesh): 2.2 min on 16 vCPUs (AMD EPYC).", "r²SCAN DFPT permittivity and Born charges with their ground state (12 atoms, 5×5×5 k-mesh, further k-points of its own for the field's response): 4.7 min on 16 vCPUs (AMD EPYC).", "Together these used 9.9 vCPU-hours."]}}